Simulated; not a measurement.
{"formula": "CrH2C4PO4", "space_group": "Cmce", "property": "magnetic ground state among collinear orders", "method": {"name": "r²SCAN+rVV10", "program": "dft", "known_error": "On insulators without a U in our tests, it told rightly whether a magnet has a net moment or is an antiferromagnet in 124 of 135, missed measured ordered moments by 0.4 μB on average, and gave an order to 9 of 22 that really have none. Its competing phases and elements may have used any of our builds. Put on one zero, their energies agreed within 0.13 meV per atom in nine of ten, but about one magnetic run in fifty ended in another state."}, "notes": ["In a crystal of molecules, the gap in r²SCAN+rVV10 was typically 35 to 45% narrower than by G₀W₀ in our tests."], "structure": {"cell": {"a": 12.115, "b": 11.292, "c": 9.523}, "sites": [["Cr", "8d", 0.1208, 0, 0], ["H", "8f", 0, 0.1713, 0.2271], ["H", "8f", 0, 0.2567, 0.0239], ["C", "16g", 0.1222, 0.0734, 0.8232], ["C", "16g", 0.2323, 0.1, 0.0628], ["P", "8f", 0, 0.1427, 0.0832], ["O", "16g", 0.1267, 0.1162, 0.7139], ["O", "16g", 0.1967, 0.1585, 0.3972]], "relaxed_in": "r²SCAN+rVV10", "starting_structure": "a measured one from the Crystallography Open Database"}, "values": {"magnetic_order": "none", "kind_of_order_is_decided_in_this_method": true, "net_moment_μB_per_formula_unit": 0.0}, "ground_state": {"method": "r²SCAN+rVV10", "program": "dft", "energy_above_hull_meV_per_atom": 687}, "notes_on_the_results": {"notes": ["Its volume ends 6% smaller than in the measured structure from which it began. The calculation leaves out thermal and zero-point expansion.", "No moments survive from a start with parallel spins."]}}